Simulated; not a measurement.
{"material": "Fd-3m ScNi₂(111) on P-6m2 TaN(11-20)", "family": "joints between two conductors", "design": {"substrate": "TaN P-6m2", "film": "ScNi2", "fit": 1}, "method": "One abrupt interface between two stoichiometric slabs in vacuum, at 0 K, with the film strained to the substrate. Indices are on the axes of each space group's standard setting. Each crystal was relaxed beforehand in r²SCAN+rVV10 in VASP. The learned potential PET-MAD ranked its faces and endings, and with D3 chose the arrangement, and but for magnetic metals and some other magnets set the film's thinning and inner displacements and each slab's far face, which DFT holds as they are. r²SCAN+rVV10 in our DFT code (PAW, 480 eV, dipole correction) relaxed up to 6 Å on each side of the interface, and the same atoms of each slab alone, for up to three pairs of endings. The values are those of the pair with the highest work of separation less the cost of its two cuts, which is the potential's less what the bare slabs gain in DFT.", "check_against_measurements": {"summary": "The works were compared with published values for 30 pairs. The 6 pairs of solid elements, whose values rest on estimated surface energies, were 0.27 J/m² off (root mean square), but the 24 of a metal on a carbide, nitride or boride, mostly measured as liquid drops and then raised by 28% (the median by which the solid metals' calculated surface energies exceed their liquids' measured surface tensions), were 1.3 J/m² too high on average, and their differences hardly beat predicting none (1.15 against 1.26 J/m²). The work functions of 41 faces, nearly all of elements, were 0.31 eV off, and 0.11 eV too low on average. Works between other compounds, and the distance, are unchecked. About a fifth of the library was added after this comparison: most of its magnets, ordered alloys and semimetals, every crystal of over 24 atoms, and those with Pr, Nd or a noble gas.", "properties": {"work of separation": {"bar": "missed, with an error in a change of 1.18 J/m², against a bar of 0.45 and 1.44 for predicting no change", "least_change_taken_as_resolved": "1.45 J/m²"}, "contact potential": {"bar": "missed, with an error in a change of 0.41 eV, against a bar of 0.30 and 0.82 for predicting no change", "least_change_taken_as_resolved": "0.45 eV"}}}, "warnings": ["Nothing tests how far the two crystals would react in time, or whether this interface could be grown. Other faces, endings or oxygen contents can give very different values."], "substrate": {"formula": "TaN", "space_group": "P-6m2", "lattice_lengths_A": [2.931, 2.931, 2.881], "face": "(11-20)", "cells_in_the_ending": 1, "outer_planes_before_relaxing": "TaN, TaN at 1.5 Å, TaN at 2.9 Å", "on_the_relaxed_bare_face": "each element's outermost atom lies at a depth of 0.0 Å for Ta and 0.1 Å for N", "bare_work_function_eV": 4.7}, "film": {"formula": "ScNi2", "space_group": "Fd-3m", "lattice_lengths_A": [6.838, 6.838, 6.838], "face": "(111)", "cells_in_the_ending": 1, "outer_planes_before_relaxing": "Ni₃, Sc at 1.5 Å, Ni at 2.0 Å, Sc at 2.5 Å", "on_the_relaxed_bare_face": "each element's outermost atom lies at a depth of 0.0 Å for Ni and 1.1 Å for Sc", "note": "The lattice lengths are the unstrained crystal's, and the bare levels the strained film's.", "bare_work_function_eV": 4.71}, "fit": "2 cells of ScNi₂(111) on 3 of TaN(11-20), with [10-1] along [1-100], in 43.9 Å² and 84 atoms; the film is strained by +5.0% and +3.2% in the plane and −2.7% along its normal", "values": {"work_of_separation_J_per_m2": 3.89, "shortest_distance_across_A": 1.93, "contact_potential_eV": 0.01}, "standard_errors": {"work_of_separation_J_per_m2": 0.01, "contact_potential_eV": 0.93, "shortest_distance_across_A": 0.08}, "definitions": {"work_of_separation_J_per_m2": "The energy to part the interface into two relaxed slabs, with the film still strained.", "shortest_distance_across_A": "The shortest distance between an atom of the substrate and one of the film.", "contact_potential_eV": "The film's work function less the substrate's, on the bare faces that join.", "standard_errors": "Rough allowances for tied endings, a field in a slab, charge in r²SCAN's bands or a semimetal's gap on the k-mesh. They aren't statistical, and leave out the method's own error."}, "search": ["the learned potential PET-MAD, with D3's dispersion, relaxed 30 placings of 3 pairs of endings, and has a work of separation of 4.16 J/m² for this one", "TaN ends, before relaxing and in one cell of its face, in TaN, TaN at 1.5 Å, TaN at 2.9 Å", "ScNi₂ ends, before relaxing and in one cell of its face, in Ni₃, Sc at 1.5 Å, Ni at 2.0 Å, Sc at 2.5 Å"], "other_endings": ["in the same DFT with ScNi₂ ending in Sc, Ni at 0.5 Å, Sc at 1.0 Å, Ni₃ at 2.5 Å, which ranks 0.03 J/m² behind: contact potential −0.92 eV and work of separation 3.86 J/m², with a bare work function of 3.78 eV for ScNi₂ and Ni–N nearest across (its joined cell's furthest atom, of Sc, moved 1.15 Å)", "in the same DFT with ScNi₂ ending in Sc, Ni₃ at 1.5 Å, Sc at 3.0 Å, which ranks 0.32 J/m² behind: contact potential −1.84 eV and work of separation 3.87 J/m², with a bare work function of 2.86 eV for ScNi₂ and Sc–N nearest across (its joined cell's furthest atom, of Sc, moved 2.51 Å; less sure, for a rearranged joined cell)", "another pair of endings ties with the first, in this ranking or in the potential's alone, so its values could have come first"], "bonding": "shortest distance across 1.93 Å (Ni–N, the film's atom first); contacts within 1.17 times their covalent radii and 0.7 Å of both atoms' shortest: Ni–N 6.8 per nm² at 1.93–2.14 Å, Ni–Ta 16.0 per nm² at 2.36–2.93 Å", "structure": {"cell_A": [[0.0, 5.076, 0.0], [-8.642, 0.0, 0.0], [0.0, 0.0, 35.84]], "symbols": "Ta N Ta N Ta N Ta N Ta N Ta N Ta N Ta N Ta N Ta N Ta N Ta N Ta N Ta N Ta N Ta N Ta N Ta N Ta N Ta N Ta N Ta N Ta N Ta N Sc Ni Sc Ni Ni Ni Sc Ni Sc Ni Ni Ni Sc Ni Sc Ni Ni Ni Sc Ni Sc Ni Ni Ni Sc Ni Sc Ni Ni Ni Sc Ni Sc Ni Ni Ni", "substrate_atoms": 48, "positions_from_the_learned_potential_A": [[-5.76, 2.41, 6.96], [-4.32, 0.94, 7.0], [-5.76, 0.01, 8.29], [-4.32, 3.38, 8.31], [-5.76, 2.54, 9.8], [-4.32, 0.84, 9.82], [-5.76, 0.0, 11.25], [-4.32, 3.39, 11.26], [-5.76, 2.54, 12.73], [-4.32, 0.86, 12.71], [-5.76, 5.07, 14.16], [-4.32, 3.38, 14.16], [-5.76, 2.52, 15.66], [-4.32, 0.84, 15.65], [-5.77, 4.97, 17.01], [-4.32, 3.45, 16.97], [-2.88, 2.41, 6.96], [-1.44, 0.94, 7.0], [-2.88, 0.01, 8.29], [-1.44, 3.38, 8.31], [-2.88, 2.54, 9.8], [-1.44, 0.84, 9.82], [-2.88, 0.0, 11.25], [-1.44, 3.39, 11.26], [-2.88, 2.54, 12.73], [-1.44, 0.85, 12.72], [-2.88, 5.07, 14.17], [-1.44, 3.38, 14.17], [-2.88, 2.53, 15.67], [-1.43, 0.83, 15.67], [-2.87, 4.98, 17.02], [-1.46, 3.42, 16.98], [-8.64, 2.41, 6.96], [-7.2, 0.94, 7.0], [-8.64, 0.01, 8.29], [-7.2, 3.38, 8.31], [-8.64, 2.54, 9.8], [-7.2, 0.84, 9.82], [-8.64, 0.0, 11.25], [-7.2, 3.39, 11.26], [-8.64, 2.54, 12.74], [-7.21, 0.85, 12.72], [-8.64, 5.07, 14.2], [-7.21, 3.38, 14.17], [-8.64, 2.51, 15.7], [-7.22, 0.83, 15.67], [-8.64, 4.96, 17.16], [-7.18, 3.43, 16.96], [-8.59, 4.36, 28.88], [-5.72, 4.36, 28.5], [-7.17, 1.82, 27.93], [-5.01, 3.09, 26.59], [-5.01, 0.56, 26.6], [-7.17, 4.36, 26.6], [-7.17, 1.83, 25.03], [-8.62, 4.36, 24.66], [-5.75, 4.36, 24.22], [-7.9, 3.11, 22.8], [-7.9, 0.57, 22.75], [-5.72, 1.82, 22.73], [-5.67, 4.32, 21.27], [-7.2, 1.96, 20.88], [-8.63, 4.35, 20.33], [-6.61, 0.55, 19.14], [-6.74, 3.1, 18.82], [-4.37, 4.32, 19.02], [-4.26, 1.82, 28.88], [-1.4, 1.82, 28.5], [-2.85, 4.36, 27.93], [-0.69, 0.55, 26.59], [-0.69, 3.09, 26.6], [-2.85, 1.82, 26.6], [-2.85, 4.36, 25.03], [-4.3, 1.82, 24.66], [-1.43, 1.83, 24.22], [-3.58, 0.55, 22.72], [-3.58, 3.06, 22.77], [-1.41, 4.37, 22.76], [-1.48, 1.86, 21.3], [-2.85, 4.23, 20.87], [-4.34, 1.8, 19.85], [-1.97, 3.13, 18.85], [-2.09, 0.57, 19.16], [-0.03, 1.69, 18.96]], "relaxed_positions_A": [[-5.76, 2.41, 6.96], [-4.32, 0.94, 7.0], [-5.76, 0.01, 8.29], [-4.32, 3.38, 8.31], [-5.76, 2.54, 9.8], [-4.32, 0.84, 9.82], [-5.76, 0.0, 11.25], [-4.32, 3.39, 11.26], [-5.76, 2.54, 12.73], [-4.32, 0.86, 12.72], [-5.76, 5.09, 14.17], [-4.32, 3.39, 14.18], [-5.76, 2.57, 15.68], [-4.32, 0.89, 15.67], [-5.77, 5.01, 17.03], [-4.32, 3.51, 16.98], [-2.88, 2.41, 6.96], [-1.44, 0.94, 7.0], [-2.88, 0.01, 8.29], [-1.44, 3.38, 8.31], [-2.88, 2.54, 9.8], [-1.44, 0.84, 9.82], [-2.88, 0.0, 11.25], [-1.44, 3.39, 11.26], [-2.88, 2.54, 12.73], [-1.44, 0.85, 12.72], [-2.88, 5.09, 14.17], [-1.43, 3.38, 14.19], [-2.88, 2.57, 15.68], [-1.42, 0.87, 15.67], [-2.86, 5.02, 17.03], [-1.45, 3.48, 16.96], [-8.64, 2.41, 6.96], [-7.2, 0.94, 7.0], [-8.64, 0.01, 8.29], [-7.2, 3.38, 8.31], [-8.64, 2.54, 9.8], [-7.2, 0.84, 9.82], [-8.64, 0.0, 11.25], [-7.2, 3.39, 11.26], [-8.64, 2.54, 12.74], [-7.2, 0.85, 12.72], [-8.64, 5.09, 14.2], [-7.21, 3.38, 14.19], [-8.64, 2.54, 15.7], [-7.22, 0.87, 15.67], [-8.64, 5.0, 17.17], [-7.18, 3.48, 16.95], [-8.58, 4.32, 28.88], [-5.71, 4.32, 28.5], [-7.16, 1.78, 27.94], [-5.0, 3.05, 26.6], [-5.0, 0.51, 26.6], [-7.17, 4.32, 26.6], [-7.16, 1.78, 25.03], [-8.61, 4.32, 24.67], [-5.74, 4.32, 24.22], [-7.92, 3.07, 22.79], [-7.9, 0.53, 22.73], [-5.73, 1.76, 22.73], [-5.67, 4.25, 21.26], [-7.19, 1.93, 20.88], [-8.66, 4.3, 20.34], [-6.64, 0.47, 19.19], [-6.74, 3.02, 18.77], [-4.34, 4.26, 18.99], [-4.26, 1.78, 28.88], [-1.39, 1.78, 28.5], [-2.84, 4.32, 27.94], [-0.68, 0.51, 26.6], [-0.68, 3.05, 26.6], [-2.84, 1.78, 26.6], [-2.84, 4.32, 25.03], [-4.29, 1.78, 24.67], [-1.42, 1.78, 24.22], [-3.6, 0.5, 22.72], [-3.6, 3.01, 22.77], [-1.42, 4.33, 22.76], [-1.54, 1.82, 21.31], [-2.87, 4.19, 20.86], [-4.35, 1.75, 19.83], [-1.97, 3.06, 18.8], [-2.05, 0.5, 19.18], [-0.03, 1.67, 19.0]], "largest_force_eV_per_A": 0.042}, "run_times": ["structure search with the learned potential PET-MAD and D3 (84 atoms): 166 s on 16 vCPUs (AMD EPYC).", "r²SCAN+rVV10 relaxation of a slab in our DFT code, 7 runs (36 to 84 atoms): 31 to 255 s each on 16 vCPUs (AMD EPYC).", "r²SCAN+rVV10 single point of a slab in our DFT code, 7 runs (36 to 84 atoms): 24 to 188 s each on 16 vCPUs (AMD EPYC, Intel Xeon)."]}